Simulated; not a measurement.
{"title": "First ligand exchange, on hydroxylated monoclinic HfO₂(-111), with 2.3 terminal OH and 2.3 bridging OH per nm²: W(NtBu)₂(NMe₂)₂ binds at O–H and loses NMe₂ as HNMe₂", "sort": "first ligand exchange", "process": "Steps of this sort occur in a precursor's half-cycle of atomic layer deposition. These molecules and this surface are one of many combinations that were calculated for comparison, and need not be a working process.", "equation": "O–H* + W(NtBu)₂(NMe₂)₂ → O–W(NtBu)₂(NMe₂)* + HNMe₂", "notation": "A star marks what is bound to the surface. NtBu is tert-butylimido and NMe₂ is dimethylamido.", "surface": "hydroxylated monoclinic HfO₂(-111), with 2.3 terminal OH and 2.3 bridging OH per nm²", "molecules": ["W(NtBu)₂(NMe₂)₂, bis(tert-butylimido)bis(dimethylamido)tungsten (BTBMW)", "HNMe₂, dimethylamine"], "series": [{"series": "on several surfaces: W(NtBu)₂(NMe₂)₂ binds at X–H and loses NMe₂ as HNMe₂", "what_changes": "the surface", "here": "hydroxylated monoclinic HfO₂(-111), with 2.3 terminal OH and 2.3 bridging OH per nm²"}, {"series": "on hydroxylated monoclinic HfO₂(-111), with 2.3 terminal OH and 2.3 bridging OH per nm²: M(NtBu)₂(NMe₂)₂ binds at O–H and loses NMe₂ as HNMe₂", "what_changes": "the central atom M", "here": "W"}], "method": {"slab": "The slab was cut from the bulk crystal, with 3 trilayers, of which the lowest is held. Water was split on it, at places that were sought with the learned potential PET-MAD and ranked in r²SCAN+rVV10. Its back has the same ending, which is held too. The cell has r²SCAN+rVV10's own lattice constants. A terminal OH can lean over to bridge two Hf at almost no change of energy, so an adsorbate can move it. On the like face of ZrO₂ every OH is bridging. For this record DFT relaxed all but the 45 held atoms of the slab's 126 (Hf₃₆H₁₂O₇₈), in a periodic cell of 11.87 by 12.09 Å at 114° (1.31 nm²) that is 30 Å high.", "dft": "Plane-wave PAW DFT in our DFT code, with a cutoff of 540 eV (around which the plane waves fade out), the Γ point alone, Gaussian smearing of 0.01 eV and a dipole correction. Each gas is one molecule in a box, at the same cutoff. Structures were converged on r²SCAN+rVV10's own forces, to 0.03 eV/Å unless a doubt says otherwise, by our optimiser, in which a learned potential only chooses the next point. Each energy is then a single point with a search for lower electronic states, magnetic ones included. The values in HSE06-D3(BJ), rev-vdW-DF2, RPBE and ωB97M-V are such single points on r²SCAN+rVV10's structures, and not those methods' own minima or saddles. RPBE has no dispersion term, so can put a state that dispersion binds, as it does a large adsorbed molecule, far too high.", "search": "Paths were searched with the potential PET-MAD (PET-MAD-S 1.6, learned from r²SCAN without spin), with D3(BJ) added. From 26 choices of reacting atoms it relaxed 263 poses with the bonds half made, tried to climb from 33 of them to saddles, and drove the bonds from 20 other starts, and found 45 paths, repeats included. The choices were of these sorts: at an OH bonded to one Hf, with that group's own hydrogen; at an OH bonded to two Hf, with that group's own hydrogen; at an OH bonded to two Hf, with the proton of a neighbour, an OH bonded to one Hf; at an OH bonded to one Hf, with the proton of a neighbour, an OH bonded to two Hf; at an O atom bonded to three Hf, with the proton of a neighbour, an OH bonded to two Hf; at an O atom bonded to three Hf, with the proton of a neighbour, an OH bonded to one Hf; at an OH bonded to one Hf, with that group's own hydrogen, from a start that also touches an O atom bonded to three Hf; at an OH bonded to two Hf, with that group's own hydrogen, from a start that also touches an OH bonded to one Hf; and 2 more. A second learned potential made 188 further searches for saddles and relaxed 200 poses of the adsorbed gas. 6 of the lowest paths were then tried in DFT. The record gives one that runs downhill from the gas if there is one, and otherwise the lowest, preferring those without side reactions. Each saddle has a negative curvature in DFT, and was followed down on both sides. A lower path, or another reaction altogether, may exist. Any barrier between the gas and the path's start wasn't searched for in DFT.", "zero_point_terms": "They are harmonic, from the vibrations of 20 atoms at and around the reacting bonds, with all the others held. Each is for r²SCAN+rVV10's own states, and needn't suit a method whose value is between others. None is given for a value whose free molecule isn't wholly among those atoms.", "warnings": "The optimiser's points go through the program's interface for dynamics, which can warn of a trajectory's energy whenever the search jumps to an unrelated structure. A real change of electronic state at a given structure shows against its single point, and is then listed as a doubt."}, "known_errors": ["This sort of step missed our check against measurements. Against 4 measured apparent activation energies, of silanes with silica's OH and of water with Al–CH₃, with zero-point terms added, r²SCAN+rVV10 was off by 0.27 eV on average (31% of their mean size), and too low in 2. On the same structures the error was 0.26 eV (30%) in HSE06-D3(BJ), 0.28 eV (33%) in rev-vdW-DF2, 0.48 eV (56%) in RPBE. Of 5 differences over 0.3 eV between those cases, r²SCAN+rVV10 had the right sign in 3, and was off by 0.45 eV (55%) on average. One reference was measured in supercritical CO₂, and one is our slope through two measured rates. No barrier of a metal precursor, or on a nitride, was checked. As a rough test of energies, one molecule's ligand exchanges in r²SCAN+rVV10 released this share of a whole cycle's measured heat, which includes the film's condensation: 72% for Al₂O₃.", "In 97 random steps of this kind, searched with one potential, a second search with twice the tries found a path more than 0.1 eV lower, or one with no barrier, in 16, where barriers averaged 0.9 eV. Three slower ones hadn't ended, and neither search can find a mechanism that wasn't among its routes.", "On our structures, mostly of non-metals, VASP's single points repeated 133 of r²SCAN+rVV10's barriers to 0.008 eV on average (1% of their mean size), and 159 reaction energies to 0.012 eV (1%). A finer k-mesh moved such values by under 0.01 eV on average (under 1%), and by 0.17 eV at most.", "Energies are electronic ones, extrapolated to no smearing, with no zero-point, thermal or entropy terms and no spin–orbit coupling. They hold for this slab and coverage, and the slab's size wasn't varied for this case."], "doubts": ["Some of these results are doubtful; see the notes after them."], "reacting_bonds": {"site_and_mechanism": "at an O atom bonded to three Hf, with the proton of a neighbour, an OH bonded to two Hf", "bonds_to_form": ["H120–N166", "W127–O114"], "bonds_to_break": ["O117–H120"], "bonds_free_to_break_or_stay": ["W127–N166"]}, "outcome": "One saddle was found on the path. The path's largest rise is from the path's start to the products apart.", "values": [{"quantity": "barrier", "definition": "The energy of the saddle less that of the path's start.", "eV": {"r²SCAN+rVV10": 0.14, "HSE06-D3(BJ)": 0.17, "rev-vdW-DF2": 0.1, "RPBE": 0.08, "ωB97M-V": 0.23}, "agreement": "The slab's 4 methods with dispersion span 0.13 eV, or 93% of r²SCAN+rVV10's value.", "zero_point_term_to_add_eV": {"r²SCAN+rVV10": -0.06}}, {"quantity": "saddle's energy from the gas", "definition": "The energy of the saddle less that of the reactants apart. It's negative where the saddle lies below the gas's level.", "eV": {"r²SCAN+rVV10": -1.9, "HSE06-D3(BJ)": -1.84, "rev-vdW-DF2": -1.32, "RPBE": 2.17, "ωB97M-V": -1.96}, "agreement": "The slab's 4 methods with dispersion agree on the sign, and span 0.64 eV, or 34% of r²SCAN+rVV10's value. RPBE, without dispersion, has the opposite sign to r²SCAN+rVV10."}, {"quantity": "reverse barrier", "definition": "The energy of the saddle less that of the path's end.", "eV": {"r²SCAN+rVV10": 0.0, "HSE06-D3(BJ)": 0.01, "rev-vdW-DF2": 0.01, "RPBE": 0.05, "ωB97M-V": 0.02}, "agreement": "The slab's 4 methods with dispersion span 0.02 eV.", "zero_point_term_to_add_eV": {"r²SCAN+rVV10": -0.07}}, {"quantity": "largest rise", "definition": "Each method's own largest rise from one state to a later one, between the reactants and the products, among the states that it calculated. In r²SCAN+rVV10 it's from the path's start to the products apart.", "eV": {"r²SCAN+rVV10": 1.18, "HSE06-D3(BJ)": 0.92, "rev-vdW-DF2": 0.9, "RPBE": 2.17, "ωB97M-V": 1.25}, "agreement": "The slab's 4 methods with dispersion span 0.35 eV, or 30% of r²SCAN+rVV10's value.", "zero_point_term_to_add_eV": {"r²SCAN+rVV10": -0.03}}, {"quantity": "adsorption energy", "definition": "The energy of the path's start less that of the reactants apart. It's negative where the gas binds, before it reacts. Only places near the reacting sites were searched.", "eV": {"r²SCAN+rVV10": -2.05, "HSE06-D3(BJ)": -2.01, "rev-vdW-DF2": -1.42, "RPBE": 2.1, "ωB97M-V": -2.19}, "agreement": "The slab's 4 methods with dispersion agree on the sign, and span 0.77 eV, or 38% of r²SCAN+rVV10's value. RPBE, without dispersion, has the opposite sign to r²SCAN+rVV10."}, {"quantity": "reaction energy", "definition": "The energy of the products apart less that of the reactants apart. It's negative where the step releases energy. The surface after was relaxed from this path's end, and may not be in its lowest form.", "eV": {"r²SCAN+rVV10": -0.87, "HSE06-D3(BJ)": -1.09, "rev-vdW-DF2": -0.52, "RPBE": 1.34, "ωB97M-V": -0.95}, "agreement": "The slab's 4 methods with dispersion agree on the sign, and span 0.57 eV, or 66% of r²SCAN+rVV10's value. RPBE, without dispersion, has the opposite sign to r²SCAN+rVV10."}, {"quantity": "reaction energy to the lowest product found", "definition": "The same equation's energy, to the lowest product of a separate search over sites and conformers, which a learned potential proposed and DFT relaxed. No path to that product was calculated. This case's series take this value. Its route or site, before it relaxed: at an OH bonded to one Hf, with that group's own hydrogen. In it O121 is bonded to W127 and Hf97; W127 is bonded to N132, O121, N146, N157 and O109.", "eV": {"r²SCAN+rVV10": -2.76, "HSE06-D3(BJ)": -2.87, "rev-vdW-DF2": -2.21, "RPBE": 0.04, "ωB97M-V": -2.87}, "agreement": "The slab's 4 methods with dispersion agree on the sign, and span 0.66 eV, or 24% of r²SCAN+rVV10's value. RPBE, without dispersion, has the opposite sign to r²SCAN+rVV10."}, {"quantity": "reaction energy before anything leaves", "definition": "The energy of the path's end less that of the reactants apart.", "eV": {"r²SCAN+rVV10": -1.9, "HSE06-D3(BJ)": -1.85, "rev-vdW-DF2": -1.34, "RPBE": 2.12, "ωB97M-V": -1.98}, "agreement": "The slab's 4 methods with dispersion agree on the sign, and span 0.64 eV, or 34% of r²SCAN+rVV10's value. RPBE, without dispersion, has the opposite sign to r²SCAN+rVV10."}, {"quantity": "desorption energy of what leaves", "definition": "The energy of the products apart less that of the path's end. It includes the surface's relaxation afterwards, and no barrier to it was searched for.", "eV": {"r²SCAN+rVV10": 1.03, "HSE06-D3(BJ)": 0.76, "rev-vdW-DF2": 0.82, "RPBE": -0.78, "ωB97M-V": 1.04}, "agreement": "The slab's 4 methods with dispersion agree on the sign, and span 0.28 eV, or 27% of r²SCAN+rVV10's value. RPBE, without dispersion, has the opposite sign to r²SCAN+rVV10.", "zero_point_term_to_add_eV": {"r²SCAN+rVV10": -0.04}}], "rate_constants": {"about": "log₁₀ of rates in s⁻¹ over one saddle at one site, by harmonic transition-state theory. Each takes its method's energies, and r²SCAN+rVV10's quantum vibrations of the atoms that the zero-point terms cover, with those under 50 cm⁻¹ raised to that. The spread is that of the methods with dispersion. It isn't the whole error, since tunnelling, other paths, anharmonic motion and the other atoms' entropy are left out. None is given where a barrier is too low for the theory, or from a molecule that the method binds by under 3kT. They haven't been checked against measurements, and aren't rates of growth or etching.", "tables": [{"of": "From the path's start over the saddle. The molecule can desorb instead, so this doesn't rank gases by how readily they react. The products lie above this saddle, so the whole step can be far slower.", "rates": [{"celsius": 100, "log10_per_second": {"r²SCAN+rVV10": 11.3, "HSE06-D3(BJ)": 11.0, "rev-vdW-DF2": null, "RPBE": null, "ωB97M-V": 10.1}}, {"celsius": 200, "log10_per_second": {"r²SCAN+rVV10": 11.6, "HSE06-D3(BJ)": 11.4, "rev-vdW-DF2": null, "RPBE": null, "ωB97M-V": 10.6}}, {"celsius": 300, "log10_per_second": {"r²SCAN+rVV10": 11.8, "HSE06-D3(BJ)": 11.6, "rev-vdW-DF2": null, "RPBE": null, "ωB97M-V": 11.0}}, {"celsius": 400, "log10_per_second": {"r²SCAN+rVV10": 11.9, "HSE06-D3(BJ)": 11.7, "rev-vdW-DF2": null, "RPBE": null, "ωB97M-V": 11.2}}]}]}, "states": {"about": "All of these are r²SCAN+rVV10's, unless a key names another method. An atom's number is its place in the cell, and a bonded neighbour is any atom within about 1.3 times the sum of the covalent radii, which at a saddle can be a mere contact. Energies count from the surface before the step, with any arriving gas far away. An imaginary wavenumber is from DFT's curvature along a direction that the optimiser's model gave, so its size is a lower limit. Stiff vibrations are the harmonic ones above 1300 cm⁻¹, of the atoms around the reacting bonds alone. A slab's gap and edges are those of the whole thin slab at its k-points, surface states and underside included, so they aren't the material's own. Where a molecule has no bound empty level, its LUMO is a state of its box. The dipole is the whole cell's, and is positive where its positive end is on top.", "in_order": [{"state": "the surface before the step", "is": "a minimum", "lengths_Å": {"O117–H120": 0.99}, "stiff_vibrations_per_cm": [3170], "bonded_neighbours_Å": {"O114": "Hf93 2.08, Hf102 2.12, Hf107 2.23", "O117": "H120 0.99, Hf106 2.12, Hf93 2.17", "H120": "O117 0.99"}, "bader_charges_e": {"O114": -1.36, "O117": -1.32, "H120": 0.63}, "gap_eV": {"r²SCAN+rVV10": 4.86, "HSE06-D3(BJ)": 5.98}, "band_edges_from_the_vacuum_eV": {"r²SCAN+rVV10": {"highest_filled": -7.01, "lowest_empty": -2.15}, "HSE06-D3(BJ)": {"highest_filled": -7.74, "lowest_empty": -1.76}}, "dipole_e_Å": 0.01}, {"state": "the arriving gas", "is": "a molecule of WC₁₂H₃₀N₄", "lengths_Å": {"W127–N166": 1.96}, "bonded_neighbours_Å": {"W127": "N146 1.77, N132 1.77, N166 1.96, N157 1.96", "N166": "C167 1.45, C165 1.45, W127 1.96"}, "bader_charges_e": {"W127": 2.5, "N166": -1.22}, "homo_lumo_gap_eV": {"r²SCAN+rVV10": 4.03, "HSE06-D3(BJ)": 4.63}}, {"state": "the path's start", "is": "a minimum", "energy_eV": -2.05, "lengths_Å": {"H120–N166": 1.71, "W127–O114": 2.19, "O117–H120": 0.99, "W127–N166": 2.02}, "bonded_neighbours_Å": {"O114": "Hf93 2.12, Hf107 2.30, Hf102 2.31, W127 2.19", "O117": "H120 0.99, Hf106 2.11, Hf93 2.15", "H120": "O117 0.99", "W127": "N146 1.76, N132 1.86, N166 2.02, N157 2.11, O114 2.19", "N166": "C167 1.46, C165 1.46, W127 2.02"}, "bader_charges_e": {"O114": -1.37, "O117": -1.33, "H120": 0.61, "W127": 2.54, "N166": -1.2, "sum over the atoms from the gas": 0.08}, "gap_eV": {"r²SCAN+rVV10": 3.59, "HSE06-D3(BJ)": 4.5}, "dipole_e_Å": 0.98, "other_bonds_since_the_reactants": "Hf102–N157, Hf107–N132 and Hf108–O123 formed"}, {"state": "the saddle", "is": "a saddle", "energy_eV": -1.9, "lengths_Å": {"H120–N166": 1.19, "W127–O114": 2.11, "O117–H120": 1.28, "W127–N166": 2.13}, "angles_deg": {"O117–H120–N166": 175, "W127–N166–H120": 107, "N166–W127–O114": 87}, "imaginary_wavenumber_per_cm": 187, "bonded_neighbours_Å": {"O114": "W127 2.11, Hf93 2.14, Hf102 2.33, Hf107 2.36", "O117": "Hf106 2.04, Hf93 2.08", "H120": "N166 1.19", "W127": "N146 1.77, N132 1.85, N157 2.08, N166 2.13, O114 2.11, C156 2.64", "N166": "H120 1.19, C167 1.47, C165 1.48, W127 2.13"}, "bader_charges_e": {"O114": -1.37, "O117": -1.31, "H120": 0.56, "W127": 2.54, "N166": -1.19}, "gap_eV": {"r²SCAN+rVV10": 3.71, "HSE06-D3(BJ)": 4.64}, "dipole_e_Å": 1.16, "other_bonds_since_the_reactants": "Hf102–N157, Hf107–N132 and Hf108–O123 formed"}, {"state": "the path's end", "is": "a minimum", "energy_eV": -1.9, "lengths_Å": {"H120–N166": 1.12, "W127–O114": 2.1, "O117–H120": 1.4, "W127–N166": 2.15}, "bonded_neighbours_Å": {"O114": "W127 2.10, Hf93 2.15, Hf102 2.34, Hf107 2.37", "O117": "Hf106 2.02, Hf93 2.05", "H120": "N166 1.12", "W127": "N146 1.77, N132 1.84, N157 2.08, N166 2.15, O114 2.10, C156 2.65", "N166": "H120 1.12, C167 1.48, C165 1.48, W127 2.15"}, "bader_charges_e": {"O114": -1.37, "O117": -1.3, "H120": 0.54, "W127": 2.54, "N166": -1.19}, "gap_eV": {"r²SCAN+rVV10": 3.76, "HSE06-D3(BJ)": 4.7}, "dipole_e_Å": 1.21, "other_bonds_since_the_reactants": "Hf102–N157, Hf107–N132 and Hf108–O123 formed"}, {"state": "the surface after the step", "is": "a minimum", "lengths_Å": {"W127–O114": 1.92}, "bonded_neighbours_Å": {"O114": "W127 1.92, Hf93 2.19, Hf102 2.29, Hf107 2.48", "O117": "Hf93 1.97, Hf106 1.98", "W127": "N146 1.74, N132 1.81, N157 1.94, O114 1.92"}, "bader_charges_e": {"O114": -1.34, "O117": -1.26, "W127": 2.51}, "gap_eV": {"r²SCAN+rVV10": 3.77, "HSE06-D3(BJ)": 4.7}, "band_edges_from_the_vacuum_eV": {"r²SCAN+rVV10": {"highest_filled": -5.77, "lowest_empty": -2.0}, "HSE06-D3(BJ)": {"highest_filled": -6.36, "lowest_empty": -1.66}}, "dipole_e_Å": 0.62, "other_bonds_since_the_reactants": "Hf107–N132 and Hf108–O123 formed"}, {"state": "the leaving gas", "is": "a molecule of C₂H₇N", "lengths_Å": {"H120–N166": 1.01}, "bonded_neighbours_Å": {"H120": "N166 1.01", "N166": "H120 1.01, C165 1.45, C167 1.45"}, "bader_charges_e": {"H120": 0.34, "N166": -1.03}, "homo_lumo_gap_eV": {"r²SCAN+rVV10": 5.14, "HSE06-D3(BJ)": 5.59}}]}, "structures": {"about": "Positions in Å of the reacting groups and the atoms that hold them, with the vacuum along +z. The slab is periodic in its plane, so two bonded atoms may be printed a cell apart. The minima and saddles are r²SCAN+rVV10's.", "the path's start": "Hf93 1.45 1.68 14.49; Hf102 4.48 3.19 14.94; Hf106 -1.26 3.49 15.07; Hf107 4.33 -0.28 15.24; O114 3.09 1.57 15.83; O117 0.38 2.63 16.09; H120 0.70 2.25 16.95; W127 3.43 1.46 17.98; C128 3.24 -1.51 19.60; C129 4.36 -1.36 18.55; C130 4.54 -2.76 17.93; C131 5.69 -0.99 19.21; N132 3.96 -0.28 17.58; H133 2.32 -1.87 19.12; H134 3.02 -0.57 20.10; H135 3.54 -2.25 20.35; H136 5.24 -2.74 17.10; H137 4.95 -3.40 18.72; H138 3.59 -3.20 17.62; H139 5.68 0.04 19.54; H140 6.50 -1.11 18.49; H141 5.88 -1.65 20.06; C142 5.84 2.05 21.19; C143 4.32 2.06 21.00; C144 3.71 1.05 21.98; C145 3.79 3.46 21.35; N146 3.94 1.71 19.65; H147 6.25 1.05 21.12; H148 6.34 2.68 20.45; H149 6.08 2.44 22.18; H150 2.62 1.01 21.88; H151 4.12 0.05 21.82; H152 3.94 1.35 23.01; H153 4.25 4.23 20.72; H154 4.02 3.69 22.39; H155 2.70 3.51 21.22; C156 3.33 4.14 17.71; N157 4.41 3.20 17.32; C158 5.65 3.66 17.95; H159 3.60 5.16 17.45; H160 2.39 3.91 17.18; H161 3.15 4.10 18.79; H162 6.00 4.58 17.47; H163 6.41 2.89 17.85; H164 5.48 3.87 19.01; C165 0.61 0.30 18.25; N166 1.43 1.51 18.32; C167 0.90 2.38 19.36; H168 0.98 -0.41 17.53; H169 -0.42 0.57 17.97; H170 0.56 -0.20 19.23; H171 1.36 3.36 19.35; H172 1.04 1.93 20.36; H173 -0.18 2.51 19.20", "the saddle": "Hf93 1.40 1.71 14.50; Hf102 4.49 3.19 14.92; Hf106 -1.22 3.47 15.10; Hf107 4.33 -0.28 15.21; O114 3.06 1.60 15.85; O117 0.35 2.60 16.06; H120 0.82 2.02 17.10; W127 3.36 1.49 17.94; C128 3.35 -1.46 19.67; C129 4.41 -1.29 18.58; C130 4.60 -2.69 17.98; C131 5.76 -0.87 19.18; N132 3.96 -0.23 17.62; H133 2.41 -1.82 19.23; H134 3.15 -0.52 20.18; H135 3.68 -2.20 20.40; H136 5.27 -2.68 17.12; H137 5.05 -3.32 18.75; H138 3.65 -3.15 17.70; H139 5.75 0.18 19.47; H140 6.56 -1.01 18.45; H141 5.99 -1.48 20.06; C142 5.32 1.89 21.45; C143 3.86 2.12 21.04; C144 2.96 1.29 21.98; C145 3.52 3.61 21.26; N146 3.65 1.74 19.66; H147 5.55 0.82 21.45; H148 6.00 2.40 20.77; H149 5.48 2.27 22.46; H150 1.91 1.36 21.69; H151 3.25 0.24 21.98; H152 3.06 1.67 23.00; H153 4.19 4.25 20.69; H154 3.64 3.85 22.31; H155 2.49 3.83 20.97; C156 3.41 4.12 17.71; N157 4.47 3.15 17.35; C158 5.71 3.55 18.03; H159 3.69 5.13 17.39; H160 2.47 3.89 17.17; H161 3.21 4.14 18.78; H162 6.08 4.48 17.59; H163 6.46 2.76 17.88; H164 5.54 3.70 19.10; C165 0.54 0.30 18.34; N166 1.24 1.58 18.13; C167 0.71 2.56 19.09; H168 0.88 -0.47 17.65; H169 -0.53 0.46 18.18; H170 0.69 -0.05 19.37; H171 1.12 3.54 18.91; H172 0.91 2.25 20.11; H173 -0.38 2.62 18.95", "the path's end": "Hf93 1.39 1.72 14.51; Hf102 4.49 3.19 14.93; Hf106 -1.21 3.47 15.09; Hf107 4.33 -0.28 15.21; O114 3.06 1.60 15.87; O117 0.34 2.60 16.05; H120 0.83 1.91 17.16; W127 3.37 1.48 17.94; C128 3.45 -1.45 19.72; C129 4.48 -1.28 18.60; C130 4.64 -2.68 17.99; C131 5.84 -0.85 19.16; N132 4.00 -0.23 17.64; H133 2.50 -1.78 19.31; H134 3.29 -0.52 20.25; H135 3.80 -2.20 20.43; H136 5.28 -2.67 17.11; H137 5.11 -3.31 18.75; H138 3.68 -3.13 17.74; H139 5.83 0.19 19.46; H140 6.62 -0.98 18.40; H141 6.10 -1.47 20.02; C142 5.20 1.79 21.51; C143 3.77 2.12 21.06; C144 2.79 1.35 21.97; C145 3.52 3.62 21.26; N146 3.61 1.74 19.67; H147 5.37 0.71 21.50; H148 5.94 2.26 20.87; H149 5.35 2.15 22.53; H150 1.76 1.51 21.67; H151 2.99 0.28 21.97; H152 2.90 1.71 22.99; H153 4.25 4.22 20.71; H154 3.62 3.86 22.32; H155 2.52 3.90 20.93; C156 3.44 4.12 17.72; N157 4.49 3.13 17.37; C158 5.73 3.51 18.05; H159 3.73 5.12 17.40; H160 2.50 3.90 17.18; H161 3.24 4.14 18.79; H162 6.11 4.44 17.62; H163 6.47 2.72 17.89; H164 5.56 3.64 19.12; C165 0.56 0.26 18.44; N166 1.23 1.54 18.14; C167 0.68 2.57 19.04; H168 0.88 -0.53 17.75; H169 -0.52 0.39 18.34; H170 0.78 -0.04 19.47; H171 1.06 3.56 18.78; H172 0.93 2.34 20.08; H173 -0.41 2.59 18.93"}, "notes_on_the_results": {"doubts": ["Another proposed path, which might be lower, came to nothing in DFT. Both ends fall with no barrier to a lower minimum between them.", "This path's product lies 1.9 eV above the lowest that was found in r²SCAN+rVV10, so the rise to it is this path's alone, and the step's may be far lower."]}, "run_times": ["search for the step's paths with the learned potential PET-MAD and D3(BJ) (173 atoms): 12,027 s on 16 vCPUs (AMD EPYC).", "first guesses at the step's saddles with the learned potential PET-MAD and D3(BJ) (173 atoms): 1,008 s on 16 vCPUs (AMD EPYC).", "searches for saddles and their ends with a learned potential, and not DFT, 3 runs (173 atoms): 45 to 572 s each on one shared H100.", "turning groups about their bonds, with no energies: 3 s on 4 vCPUs (AMD EPYC).", "relaxations with a learned potential, and not DFT, 2 runs (163 to 173 atoms): 33 to 61 s each on one shared H100.", "checks of the proposed structures with the learned potential PET-MAD and D3(BJ), 2 runs (173 atoms): 120 to 2,511 s each on 8 vCPUs (AMD EPYC).", "r²SCAN+rVV10 relaxation in our DFT code, with the learned potential PET-MAD choosing the steps, 10 runs (126 to 173 atoms): 46 to 515 s each on 16 vCPUs (AMD EPYC, Intel Xeon).", "r²SCAN+rVV10 single point in our DFT code, with a search for lower electronic states, 13 runs (126 to 173 atoms): 105 to 922 s each on 16 vCPUs (AMD EPYC, Intel Xeon).", "r²SCAN+rVV10 relaxation of a molecule in our DFT code, with the learned potential PET-MAD choosing the steps (47 atoms): 56 s on 16 vCPUs (AMD EPYC).", "r²SCAN+rVV10 single point of a molecule in our DFT code, with a search for lower electronic states (47 atoms): 54 s on 16 vCPUs (AMD EPYC).", "r²SCAN+rVV10 search for saddles and their ends in our DFT code, with the learned potential PET-MAD choosing the steps (173 atoms): 10,162 s on 16 vCPUs (Intel Xeon).", "search for the lowest product with the learned potential PET-MAD and D3(BJ) (173 atoms): 1,231 s on 16 vCPUs (AMD EPYC).", "r²SCAN+rVV10 relaxation of a molecule in our DFT code, with the learned potential PET-MAD choosing the steps, 2 runs (10 atoms): 24 to 66 s each on 8 vCPUs (AMD EPYC, Intel Xeon).", "r²SCAN+rVV10 single point of a molecule in our DFT code, with a search for lower electronic states, 2 runs (10 atoms): 23 to 59 s each on 8 vCPUs (AMD EPYC, Intel Xeon).", "rev-vdW-DF2 single point in our DFT code, with a search for lower electronic states, 2 runs (126 to 163 atoms): 72 to 110 s each on 16 vCPUs (AMD EPYC, Intel Xeon).", "RPBE single point in our DFT code, with a search for lower electronic states, 2 runs (126 to 163 atoms): 60 to 137 s each on 16 vCPUs (AMD EPYC, Intel Xeon).", "HSE06-D3(BJ) single point in our DFT code, with a search for lower electronic states (163 atoms): 25 s on one H100.", "ωB97M-V single point in our DFT code, with a search for lower electronic states (163 atoms): 83 s on one H100.", "rev-vdW-DF2 single point of a molecule in our DFT code, with a search for lower electronic states (47 atoms): 45 s on 16 vCPUs (AMD EPYC).", "RPBE single point of a molecule in our DFT code, with a search for lower electronic states (47 atoms): 26 s on 16 vCPUs (AMD EPYC).", "HSE06-D3(BJ) single point of a molecule in our DFT code, with a search for lower electronic states (47 atoms): 17 s on one H200.", "ωB97M-V single point of a molecule in our DFT code, with a search for lower electronic states (47 atoms): 39 s on one H200.", "rev-vdW-DF2 single point of a molecule in our DFT code, with a search for lower electronic states (10 atoms): 12 s on 8 vCPUs (AMD EPYC).", "RPBE single point of a molecule in our DFT code, with a search for lower electronic states (10 atoms): 6 s on 8 vCPUs (AMD EPYC).", "HSE06-D3(BJ) single point of a molecule in our DFT code, with a search for lower electronic states (10 atoms): 13 s on 8 vCPUs (AMD EPYC).", "ωB97M-V single point of a molecule in our DFT code, with a search for lower electronic states (10 atoms): 43 s on 8 vCPUs (AMD EPYC).", "HSE06-D3(BJ) single point in our DFT code, with a search for lower electronic states (126 atoms): 18 s on one H200.", "ωB97M-V single point in our DFT code, with a search for lower electronic states (126 atoms): 56 s on one H200.", "rev-vdW-DF2 single points on 4 structures in our DFT code, with a search for lower electronic states (173 atoms): 370 s on 16 vCPUs (AMD EPYC).", "RPBE single points on 4 structures in our DFT code, with a search for lower electronic states (173 atoms): 537 s on 16 vCPUs (Intel Xeon).", "HSE06-D3(BJ) single points on 4 structures in our DFT code, with a search for lower electronic states (173 atoms): 137 s on one H100.", "ωB97M-V single points on 4 structures in our DFT code, with a search for lower electronic states (173 atoms): 248 s on one H100.", "r²SCAN+rVV10 force constants by finite differences in our DFT code, 6 runs (47 to 173 atoms): 543 to 4,182 s each on 16 vCPUs (AMD EPYC, Intel Xeon).", "r²SCAN+rVV10 force constants by finite differences in our DFT code (10 atoms): 146 s on 8 vCPUs (AMD EPYC)."]}